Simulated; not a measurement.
{"formula": "GaCr(BO3)2", "space_group": "R-3", "property": "surface energy and band edges", "of": {"face": "(0 1 -1 2)", "termination": "half a plane of O, with half a plane of B2O2 at 1.04 Å, half a plane of O at 2.08 Å and GaCr at 2.77 Å beneath it as cut"}, "method": {"name": "r²SCAN+U (U = 1 eV on Cr) on a slab, with HSE06 for the band edges that are marked so", "program": "dft", "known_error": "Magnets with a gap are untested, and on ten faces of other crystals ionisation energies were on average 0.8 eV too low in r²SCAN and 0.4 eV off in HSE06, and up to 1.7 and 1.1 too low. No slab in those tests had a U."}, "notes": ["The slab was started in the crystal's magnetic order, and no other was tried at the face.", "The band edges are the crystal's own, and leave out the face's states in the gap.", "The moments are sizes, for each element's outermost atoms, however deep those lie. Each is within a sphere whose radius is about 0.4 of its atom's shortest bond, so a change in that bond at the face changes the value by that alone.", "The cut isn't flat, but goes round some atoms.", "The cut breaks 16.1 Ga–O (1.99 Å) and 8.0 Cr–O (2.01 Å) bonds per nm², for the two new faces together.", "With a U, the d or f electrons at a face may have several states, and no other was sought.", "The slab is bare and stoichiometric. A learned potential (PET-OMat) chose its cut and starting positions, from which r²SCAN+U relaxed it, with its middle held. A reconstruction may have been missed.", "The remaining notes are on the crystal's structure and ground state.", "In our tests on oxides, the gap in r²SCAN with a U missed measured ones by 0.5 eV on average, and was about as often too wide as too narrow.", "r²SCAN+U can choose the wrong magnetic order, or give one to a crystal that really has none."], "caution": "Some of these results are doubtful; see the notes after them.", "values": {"surface_energy_J_per_m2": 1.35, "ionisation_energy_eV": 8.15, "electron_affinity_eV": 4.62, "ionisation_energy_hse06_eV": 9.17, "electron_affinity_hse06_eV": 4.11, "gap_at_face_eV": 2.6, "filled_surface_states_above_valence_top_eV": 0.82, "empty_surface_states_below_conduction_bottom_eV": 0.1, "tensile_surface_stress_averaged_over_directions_N_per_m": 2.0, "outer_atoms_move_out_from_slab_middle_A": {"O": -1.82}, "moment_within_spheres_of_topmost_atoms_μB": {"Cr": 2.38}, "their_moment_within_spheres_in_the_crystal_μB": {"Cr": 2.48}}, "structure": {"cell": {"a": 4.579, "c": 14.253}, "sites": [["Ga", "3a", 0, 0, 0], ["Cr", "3b", 0, 0, 0.5], ["B", "6c", 0, 0, 0.2505], ["O", "18f", 0.0011, 0.3011, 0.7495]], "relaxed_in": "r²SCAN+U (U = 1 eV on Cr)", "starting_structure": "a calculated one from the Alexandria database", "slab": {"atoms": 50, "thickness_A": 17.3, "surface_cell": {"a": 4.58, "b": 5.44, "gamma": 90.0}}}, "ground_state": {"method": "r²SCAN+U", "program": "dft", "energy_above_hull_meV_per_atom": 0, "magnetic_order": "ferromagnetic"}, "notes_on_the_results": {"notes": ["Relaxing moves O atoms by up to 2.2 Å, so the values are of a face that has rearranged, and may no longer end as it was cut.", "Another cut of this face gives 1.35 J/m²."]}, "run_times": {"this_property": ["The learned potential PET-OMat, first guess at the structure, which DFT may not use (10 atoms): 9 s on 4 vCPUs (AMD EPYC).", "The learned potential PET-OMat, screening and relaxations of candidate slabs, 3 runs (at most 96 atoms): from 64 s (1 face) to 5.1 min (13 faces) on 16 vCPUs, summing to 7.5 min.", "r²SCAN+U relaxation in a fixed cell, 8 runs (spin-polarised, cell with vacuum): from 19 s (30 atoms, 12 k-points, 6 steps) to 55 s (80 atoms, 9 k-points, 6 steps) on 16 vCPUs (AMD EPYC), summing to 4.2 min.", "r²SCAN+U single point, 12 runs (spin-polarised, cell with vacuum): from 11 s (30 atoms, 9 k-points) to 67 s (80 atoms, 12 k-points) on 16 vCPUs, summing to 5.3 min.", "r²SCAN+U single point, 3 runs (10 atoms, spin-polarised): from 12 s (140 k-points) to 19 s (132 k-points) on 4 vCPUs (AMD EPYC), summing to 46 s.", "r²SCAN+U single point with band energies, 4 runs (spin-polarised, cell with vacuum): from 70 s to 1.7 min (both of those: 50 atoms, 20 k-points, bands at 38 k-points) on 16 vCPUs, summing to 5.6 min.", "r²SCAN+U single point with band energies, 2 runs (10 atoms, bands at 1 k-point, spin-polarised): 6 s (4×4×4 k-mesh) and 9 s (98 k-points) on 4 vCPUs (AMD EPYC).", "HSE06 single point with band energies (10 atoms, 4×4×4 k-mesh, bands at 3 k-points, spin-polarised): 17 s on 16 vCPUs (AMD EPYC).", "HSE06 single point, 4 runs (spin-polarised, cell with vacuum): from 75 s (30 atoms, 9 k-points) to 2.2 min (50 atoms, 6 k-points) on 16 vCPUs, summing to 6.5 min.", "Together these used 7.9 vCPU-hours.", "These runs were for 4 cuts of its faces together."]}}